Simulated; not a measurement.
{"formula": "La3AuGeS7", "space_group": "P6_3", "property": "piezoelectric response", "method": {"name": "r²SCAN, from the Berry phases and stresses of strained cells, the Born charges and the vibrations at Γ, at 0 K", "program": "dft", "known_error": "In our tests of r²SCAN on three crystals like wurtzite, d₃₃ was 2 to 20% from the measured one, and a soft crystal's coefficients, or those whose electrons' and atoms' parts largely cancel, can be much further off."}, "notes": ["The coefficients are the independent ones of one domain, in Voigt's notation, with x along a and y in the plane of a and b. e is for a held strain, and d for a free crystal. Both change sign in the inverted crystal.", "The values leave out spin–orbit coupling.", "The remaining notes are on the crystal's structure and ground state.", "The gap in r²SCAN is typically 20 to 30% too narrow, by our tests.", "With spin–orbit coupling a gap in r²SCAN is usually too narrow, so it needn't be nearer the real one than the gap without."], "structure": {"cell": {"a": 10.455, "c": 5.931}, "sites": [["La", "6c", 0.1245, 0.358, 0], ["Au", "2a", 0, 0, 0.4753], ["Ge", "2b", "1/3", "2/3", 0.5855], ["S", "2b", "1/3", "2/3", 0.2163], ["S", "6c", 0.0913, 0.2642, 0.486], ["S", "6c", 0.1104, 0.5874, 0.7353]], "relaxed_in": "r²SCAN", "starting_structure": "a guess, made by putting other elements into another crystal's structure, and relaxing or resizing it with learned potentials"}, "values": {"largest_longitudinal_e_C_per_m2": 0.5, "largest_longitudinal_d_pC_per_N": 9.4, "largest_shear_d_pC_per_N": 12.9, "size_of_hydrostatic_d_pC_per_N": 1.6, "largest_longitudinal_g_mV_m_per_N": 60.6, "largest_thickness_coupling_k2_percent": 1.6, "largest_shear_thickness_coupling_k2_percent": 3.2, "largest_clamped_film_e31f_C_per_m2": 0.61, "largest_harvesting_figure_GPa": 2.5, "e_C_per_m2": {"e14": -0.08, "e15": -0.22, "e31": -0.4, "e33": 0.5}, "d_pC_per_N": {"d14": -2.5, "d15": -6.6, "d31": -5.5, "d33": 9.4}, "elastic_constants_GPa": {"C11": 112, "C12": 39.3, "C13": 46.2, "C33": 108, "C44": 33.1}}, "ground_state": {"method": "r²SCAN", "program": "dft", "energy_above_hull_meV_per_atom": 0, "magnetic_order": "none"}, "notes_on_the_results": {"notes": ["The longitudinal e is largest in size along c, at +0.50 C/m². Of that, +0.15 comes from the electrons with the atoms held, and +0.35 from the atoms' shifts, to which the vibration at 173 cm⁻¹ (79% S and 17% La, by kinetic energy) gives +0.33.", "A plate's most nearly longitudinal thickness vibration has a coupling k² of up to 1.6%, with the plate's normal along c. Along it, the static permittivity with the cell held is 16.5, and the stiffness against stretching is 108 GPa. A shear thickness vibration's k² is up to 3.2%, with the normal along any direction 33° from c. Its motion is along (x, y, z) = (0.83, −0.11, −0.55) if the normal lies between x and z, with an e of 0.39 C/m² in size and a stiffness at zero field of 32.1 GPa. The static permittivity along that normal is 16.1.", "In a film that its substrate holds in the plane, the transverse coefficient e₃₁,f, which is the charge on its faces for a stretch in the plane, is up to 0.61 C/m² in size, with the film's normal along c. With that normal, e₃₁,f is −0.61 C/m² for any stretch in the plane. Of the −0.61, −0.12 comes from the electrons with the atoms held, and −0.49 from the atoms' shifts, to which the vibration at 47 cm⁻¹ (53% Au and 35% La, by kinetic energy) gives −0.30. The harvesting figure e₃₁,f²/ε is up to 2.5 GPa, with the normal along c, where the film's relative permittivity is 16.7.", "In size, the largest longitudinal d is 9.4 pC/N, along c. The largest voltage coefficient g of a plate with electrodes on its faces, which is d over the free crystal's permittivity, both along its normal, is 60.6 mV m/N, along c. The largest shear coefficient of any cut is 12.9 pC/N in size, with the field along any direction 32° from c, and the shear in a plane that contains the field. The hydrostatic coefficient, which is the polarisation that an equal pressure on all sides gives, is 1.6 pC/N in size. For a field along the polar axis, in whichever sense gives the larger result, the least of the three principal strain coefficients is −5.5 pC/N."]}, "run_times": {"this_property": ["r²SCAN DFPT Γ-point phonons, permittivity and Born charges with their ground state (24 atoms, 45 k-points, further k-points of its own for the field's response): 2.3 min on 16 vCPUs (AMD EPYC).", "r²SCAN single point with Berry-phase polarisation, 3 runs (24 atoms, 45 k-points): 32 s each on 4 vCPUs (AMD EPYC), summing to 96 s.", "r²SCAN single point with Berry-phase polarisation, 2 runs (24 atoms, 45 k-points): 15 to 20 s each on 16 vCPUs (AMD EPYC).", "Together these used 53 vCPU-minutes."]}}